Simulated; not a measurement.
{"formula": "CrF2", "space_group": "P2_1/c", "property": "a structure, formation energy and energy above competing phases from up to four learned potentials", "method": {"name": "a look by learned potentials, starting from the crystal as relaxed in r²SCAN+U (U = 1 eV on Cr)", "program": "UPET 0.3.1; MACE 0.3.16; ASE 3.30", "run_in": "the learned potential PET-OMATPES", "as_run": ["Learned potentials relaxed the crystal again, with its symmetry kept, so the structure and all values here come from their relaxations and not from DFT's. They give no moments and no gap. This is PET-OMATPES's structure."], "in_general": "Up to four learned potentials, and not DFT, relax the crystal, its elements and its likeliest competing phases: PET-MAD 1.6 and PET-OMATPES, which learned r²SCAN, and PET-OMat and MACE-MPA-0, which learned PBE. The first that suits it gives the values. None has dispersion or tells magnetic orders apart. For nine in ten dense, nonmagnetic crystals, volume was within 1% of r²SCAN's, and energy above competing phases within 25 meV per atom. ASE relaxes each structure, and our own scripts compare their energies. A gas is taken as a solid, with a fixed correction to r²SCAN's gas in the potentials that learned that functional."}, "notes": ["potential | learned from | space group | volume (Å³ per atom) | formation energy (eV per atom) | height above the lowest mixture (meV per atom) | height above the formula's lowest other listed structure (meV per atom)", "PET-OMATPES learned plain r²SCAN, with no Hubbard U and no fitted references, so its energies aren't on the scale of a ground state in r²SCAN+U.", "Fixed settings of the potentials' relaxations of a crystal and its competing phases, unless a run says otherwise: BFGS moves the atoms and the cell together, in steps of up to 0.15 Å, until the forces are under 0.003 eV/Å or ten energies in a row lie within 0.04 meV per atom. It stops after 300 steps, or fewer in a cell of over 20 atoms, and has then settled only if its energy moved by under 2 meV per atom in the last fifth of those steps."], "caution": "Some of these results are doubtful; see the notes after them.", "structure": {"cell": {"a": 3.57, "b": 4.679, "c": 5.533, "beta": 122.04}, "sites": [["Cr", "2a", 0, 0, 0], ["F", "4e", 0.2473, 0.1969, 0.7949]], "relaxed_in": "r²SCAN+U (U = 1 eV on Cr)", "starting_structure": "a measured one from the Crystallography Open Database"}, "values": {"volume_in_a_learned_potential_at_its_own_relaxed_structure_in_Å³_per_atom": 12.97, "formation_energy_in_a_learned_potential_at_its_own_relaxed_structures_in_eV_per_atom": -2.78, "energy_above_competing_phases_in_a_learned_potential_at_its_own_relaxed_structures_in_meV_per_atom": 9}, "notes_on_the_results": {"notes": ["Learned potentials relaxed the crystal again, with its symmetry kept, so the structure and all values here come from their relaxations and not from DFT's. They give no moments and no gap. This is PET-OMATPES's structure.", "Relaxed CrF₂: space group P2_1/c, 6 atoms in the primitive cell, 12.97 Å³ per atom, 3.84 g/cm³", "{\"group\": \"P2_1/c\", \"cell\": {\"a\": 3.548, \"b\": 4.657, \"c\": 5.526, \"beta\": 121.51}, \"sites\": [[\"Cr\", \"2a\", 0, 0, 0], [\"F\", \"4e\", 0.2511, 0.1991, 0.7962]]}", "Neighbours: Cr has 6 F (2 at 1.98, 2 at 1.99 and 2 at 2.46 Å) [CrF₆ octahedron, uneven bonds, angles 75 to 105°]. F has 3 Cr (1 at 1.98, 1 at 1.99 and 1 at 2.46 Å, the nearest two 131° apart). The shortest Cr–Cr distance is 3.55 Å.", "The strongest bonds, judged by their lengths, form a three-dimensional network, which would be layers without the Cr–F bonds of 2.46 Å or more.", "PET-OMATPES | r²SCAN | P2_1/c | 12.97 | −2.780 | 9 | −6", "PET-OMat | PBE | P2_1/c | 13.79 | not given | not given | −7", "MACE-MPA-0 | PBE | P2_1/c | 13.75 | not given | not given | −28", "Each potential's energies are on its own scale. It relaxed the elements too, and the listed phases that were likeliest to compete: 2 compounds of other formulas and one other structure of this formula. In PET-OMATPES the energy above these competing phases is 9 meV per atom, which is the height above the mixture.", "PET-MAD is left out, since it learned from calculations without spin. PET-OMat and MACE-MPA-0 learned the oxides and fluorides of Cr with a Hubbard U and the metal without, so those energies can't be compared. Given the above, the following numbers count as no result, and can be far off. PET-MAD gave a volume of 10.32 Å³ per atom, a formation energy of −2.034 eV per atom, a height of 197 meV per atom above the lowest mixture and a height of 40 meV per atom above the formula's lowest other listed structure. PET-OMat gave a formation energy of −1.842 eV per atom and a height of 106 meV per atom above the lowest mixture. MACE-MPA-0 gave a formation energy of −1.837 eV per atom and a height of 90 meV per atom above the lowest mixture.", "In PET-OMATPES, the lowest mixture is 93% Cr₂F₅ (from the Materials Project, space group C2/c) and 7% elemental Cr (space group Im-3m), by atoms. In PET-OMat, MACE-MPA-0 and PET-MAD, it is 89% CrF₃ (from the Materials Project, space group R-3c) and 11% elemental Cr (space group Im-3m), by atoms. In each potential, the formula's lowest other listed structure is CrF₂ (structure by analogy, space group Pbcn).", "Relaxing the crystal took 22 steps in PET-OMATPES (from PET-OMat's result), 19 steps in PET-OMat and 19 steps in MACE-MPA-0."]}, "run_times": {"this_calculation": ["The learned potentials MACE-MPA-0, PET-MAD, PET-OMat and PET-OMATPES, relaxation in each, 8 runs: from 23 s (1 atom) to 36 s (14 atoms) on 4 vCPUs (AMD EPYC), summing to 3.9 min."]}}